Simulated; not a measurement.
{"material": "amorphous Si₀.₆La₀.₄O₁.₈ on Ge", "family": "amorphous insulators on silicon, germanium and other cubic channels", "design": {"channel": "Ge", "host": "Si", "guest": "La", "share": 0.4, "nitrogen": 0}, "what": "one cell of amorphous Si₀.₆La₀.₄O₁.₈", "formula": "La16O72Si24", "method": "Quenched from the melt with the learned potential PET-MAD, which also gave the vibrations, and relaxed with its cell in r²SCAN (our DFT code). The gap with vibrations is from one snapshot, so its difference from the gap at rest is noisy. A gap is at Γ. It passes over one filled level for every 20 anions, and up to as many empty ones that are spread over fewer than ten atoms. The optical permittivity is from r²SCAN in VASP.", "check_against_measurements": {"summary": "This method failed its check, against internal photoemission from one group on 12 channels and photoemission from seven groups on silicon. Between channels, a change in the insulator's conduction edge over the channel's valence edge was 0.68 eV off (root mean square), where 0.5 was allowed and predicting no change gives 0.70. A change of insulator was 0.69 eV off for electrons, against 0.64, and 0.87 for holes, against 0.92. Without silica, both were about twice as far off as predicting no change. Against internal photoemission, the conduction edges of insulators other than silica lay 0.5 eV too low on silicon, on average, and 0.5 eV too high on germanium. Barriers for holes were 0.7 eV too high on average, and Al₂O₃'s and HfO₂'s on silicon 0.9 to 2.3 eV too high. Nine of the alloy channels weren't compared, SiGe among them. The channel's gap, which the barrier for electrons subtracts, is unchecked, as are the density, the permittivity and the bonds.", "properties": {}}, "caveats": ["By our own rule, a cell is partly crystallised if its cations' strongest Bragg peak is over half a perfect crystal's. Glassy ones have 0.15 to 0.4 of it, and some lie between.", "The hybrid's gaps of these glasses can miss those of real films by about 2 eV either way. Silica's is 9.9 eV against a measured 8.9 (Afanas'ev and Stesmans, 2000)."], "quench_ps": 14.4, "partly_crystallised": false, "density_g_cm3": 3.9, "optical_permittivity_zz": 2.882, "gap_ev": {"r2scan": 4.808, "hse06": 5.947, "dielectric_dependent_pbe0": 7.607, "dielectric_dependent_pbe0_with_vibrations": 7.479}, "cations": {"La": {"anions_around": 6.812, "median_bond_angstrom": 2.512}, "Si": {"anions_around": 4.0, "median_bond_angstrom": 1.629}}, "largest_force_left_ev_angstrom": 0.045, "structure_from_learned_potential": {"lattice_angstrom": [[11.961, 0.0, 0.0], [0.0, 11.961, 0.0], [0.0, 0.0, 11.961]], "sites_fractional": [["La", 0.1328, 0.0957, 0.2679], ["O", 0.906, 0.8343, 0.0532], ["Si", 0.1308, 0.5396, 0.0077], ["O", 0.4097, 0.9155, 0.47], ["Si", 0.8873, 0.038, 0.665], ["La", 0.5977, 0.7408, 0.2337], ["La", 0.9883, 0.3426, 0.5539], ["O", 0.0825, 0.4426, 0.4322], ["O", 0.3581, 0.6144, 0.4549], ["O", 0.5635, 0.1099, 0.7338], ["O", 0.6136, 0.2244, 0.5246], ["Si", 0.8546, 0.1313, 0.1848], ["Si", 0.5659, 0.1648, 0.8552], ["O", 0.8987, 0.7297, 0.7242], ["O", 0.5189, 0.4963, 0.5611], ["O", 0.058, 0.9511, 0.9544], ["O", 0.3494, 0.87, 0.0129], ["Si", 0.9862, 0.9432, 0.0678], ["O", 0.9107, 0.0121, 0.7966], ["La", 0.3254, 0.3376, 0.7531], ["O", 0.1647, 0.19, 0.0975], ["O", 0.4454, 0.095, 0.3572], ["La", 0.851, 0.9239, 0.3822], ["Si", 0.8037, 0.3785, 0.1625], ["O", 0.7523, 0.618, 0.6061], ["O", 0.4554, 0.6727, 0.9754], ["O", 0.6864, 0.167, 0.9202], ["O", 0.9073, 0.057, 0.0752], ["O", 0.3968, 0.4954, 0.8631], ["O", 0.5193, 0.2961, 0.8474], ["Si", 0.2157, 0.3025, 0.044], ["Si", 0.4085, 0.5679, 0.5796], ["O", 0.1302, 0.9758, 0.7675], ["O", 0.3066, 0.4906, 0.6226], ["O", 0.7616, 0.5807, 0.8304], ["Si", 0.9536, 0.7936, 0.6165], ["La", 0.2646, 0.3681, 0.4494], ["O", 0.0786, 0.9299, 0.1639], ["Si", 0.8293, 0.6102, 0.7186], ["O", 0.0842, 0.8035, 0.6079], ["O", 0.5719, 0.8461, 0.0331], ["O", 0.758, 0.0656, 0.4588], ["Si", 0.8328, 0.7871, 0.1592], ["La", 0.5837, 0.4557, 0.9314], ["O", 0.7512, 0.4059, 0.0365], ["O", 0.9271, 0.3979, 0.8777], ["La", 0.8665, 0.2242, 0.9294], ["Si", 0.2456, 0.9922, 0.7026], ["Si", 0.4126, 0.9585, 0.3426], ["Si", 0.3767, 0.7706, 0.7435], ["O", 0.4868, 0.0925, 0.9417], ["La", 0.2234, 0.7759, 0.165], ["O", 0.8171, 0.5498, 0.4124], ["O", 0.8835, 0.9157, 0.6038], ["Si", 0.351, 0.6088, 0.9143], ["Si", 0.4161, 0.5953, 0.3319], ["La", 0.9995, 0.5838, 0.3105], ["O", 0.4227, 0.6884, 0.647], ["Si", 0.0374, 0.0312, 0.8472], ["O", 0.7129, 0.7543, 0.416], ["O", 0.4677, 0.8287, 0.8259], ["O", 0.0451, 0.1591, 0.8766], ["O", 0.1119, 0.1988, 0.4653], ["O", 0.5075, 0.9124, 0.2594], ["O", 0.3238, 0.0808, 0.762], ["O", 0.934, 0.5176, 0.6992], ["O", 0.3468, 0.2569, 0.5788], ["O", 0.5489, 0.5756, 0.337], ["O", 0.0654, 0.9798, 0.4335], ["O", 0.4777, 0.2962, 0.2559], ["O", 0.256, 0.5924, 0.0108], ["O", 0.8994, 0.474, 0.1745], ["O", 0.7207, 0.3663, 0.2635], ["O", 0.916, 0.7576, 0.2605], ["Si", 0.0166, 0.4564, 0.7957], ["O", 0.2794, 0.2246, 0.311], ["O", 0.2144, 0.0317, 0.5754], ["Si", 0.7396, 0.1766, 0.5317], ["Si", 0.0954, 0.0772, 0.5217], ["O", 0.2968, 0.6943, 0.8234], ["O", 0.7248, 0.1152, 0.1963], ["O", 0.3973, 0.1138, 0.1482], ["O", 0.3181, 0.3525, 0.1166], ["O", 0.7481, 0.882, 0.2061], ["O", 0.1537, 0.7136, 0.3267], ["O", 0.2832, 0.9378, 0.2962], ["O", 0.1004, 0.3807, 0.725], ["O", 0.9329, 0.0963, 0.2864], ["O", 0.5083, 0.464, 0.1046], ["O", 0.391, 0.699, 0.2503], ["La", 0.2242, 0.818, 0.4719], ["Si", 0.4632, 0.8124, 0.9642], ["O", 0.7894, 0.1303, 0.6572], ["O", 0.0734, 0.5514, 0.8816], ["O", 0.8764, 0.2593, 0.136], ["O", 0.8134, 0.2889, 0.5037], ["La", 0.6524, 0.4168, 0.4326], ["O", 0.7602, 0.6813, 0.1156], ["La", 0.8722, 0.5696, 0.0008], ["La", 0.5869, 0.0284, 0.1067], ["Si", 0.7879, 0.6632, 0.4793], ["La", 0.4646, 0.1044, 0.5774], ["O", 0.2676, 0.2651, 0.9256], ["O", 0.91, 0.7298, 0.5016], ["O", 0.3618, 0.4772, 0.284], ["O", 0.128, 0.4072, 0.0346], ["La", 0.3008, 0.0707, 0.9701], ["O", 0.063, 0.6157, 0.0948], ["O", 0.3047, 0.8696, 0.6829], ["Si", 0.3983, 0.1836, 0.2629], ["Si", 0.4231, 0.4011, 0.1836], ["O", 0.9983, 0.1027, 0.6151]]}, "structure_after_r2scan": {"lattice_angstrom": [[11.903, 0.418, -0.411], [0.418, 11.74, -0.272], [-0.411, -0.272, 12.369]], "sites_fractional": [["La", 0.123, 0.0978, 0.2593], ["O", 0.8922, 0.8309, 0.0531], ["Si", 0.1173, 0.5404, 0.9969], ["O", 0.416, 0.926, 0.4706], ["Si", 0.8985, 0.0429, 0.65], ["La", 0.6013, 0.7268, 0.2386], ["La", 0.9663, 0.3777, 0.5294], ["O", 0.0848, 0.4539, 0.4249], ["O", 0.3718, 0.643, 0.4791], ["O", 0.5718, 0.0563, 0.7418], ["O", 0.6058, 0.2228, 0.5185], ["Si", 0.8484, 0.1324, 0.162], ["Si", 0.5667, 0.1385, 0.8472], ["O", 0.9417, 0.7409, 0.7074], ["O", 0.5237, 0.484, 0.547], ["O", 0.0287, 0.9132, 0.9311], ["O", 0.3478, 0.8898, 0.0258], ["Si", 0.9784, 0.9315, 0.0488], ["O", 0.9171, 0.0309, 0.7799], ["La", 0.3106, 0.3404, 0.7589], ["O", 0.1675, 0.1951, 0.0985], ["O", 0.4522, 0.0977, 0.3609], ["La", 0.8668, 0.9249, 0.3753], ["Si", 0.81, 0.3857, 0.1546], ["O", 0.7614, 0.664, 0.6048], ["O", 0.4271, 0.676, 0.0101], ["O", 0.6854, 0.1932, 0.8961], ["O", 0.9023, 0.055, 0.0559], ["O", 0.4172, 0.4824, 0.8836], ["O", 0.4879, 0.258, 0.8204], ["Si", 0.2091, 0.3129, 0.0598], ["Si", 0.4213, 0.5645, 0.5881], ["O", 0.133, 0.9522, 0.7648], ["O", 0.3195, 0.4913, 0.6207], ["O", 0.7954, 0.642, 0.8249], ["Si", 0.9801, 0.7906, 0.5974], ["La", 0.2628, 0.3625, 0.4615], ["O", 0.0836, 0.9295, 0.1382], ["Si", 0.8477, 0.6458, 0.7116], ["O", 0.1087, 0.7972, 0.5812], ["O", 0.5685, 0.8307, 0.0545], ["O", 0.7433, 0.0615, 0.4292], ["Si", 0.8288, 0.7926, 0.1572], ["La", 0.5512, 0.3554, 0.9858], ["O", 0.7488, 0.4059, 0.0298], ["O", 0.9142, 0.3915, 0.8529], ["La", 0.874, 0.2236, 0.9217], ["Si", 0.246, 0.9824, 0.7097], ["Si", 0.4166, 0.9615, 0.3464], ["Si", 0.385, 0.7557, 0.7589], ["O", 0.5097, 0.0931, 0.9542], ["La", 0.2308, 0.7751, 0.1599], ["O", 0.8239, 0.5259, 0.4433], ["O", 0.9055, 0.9177, 0.5865], ["Si", 0.3522, 0.5981, 0.9239], ["Si", 0.4172, 0.6141, 0.3577], ["La", 0.0199, 0.59, 0.2934], ["O", 0.4503, 0.6683, 0.677], ["Si", 0.0422, 0.0094, 0.8448], ["O", 0.7275, 0.7408, 0.3966], ["O", 0.4657, 0.8135, 0.8539], ["O", 0.0699, 0.1297, 0.8986], ["O", 0.1112, 0.2132, 0.4745], ["O", 0.512, 0.9061, 0.2709], ["O", 0.3114, 0.0769, 0.7789], ["O", 0.925, 0.5224, 0.6888], ["O", 0.3401, 0.2487, 0.5951], ["O", 0.5487, 0.5783, 0.3483], ["O", 0.0744, 0.9949, 0.425], ["O", 0.4531, 0.3111, 0.292], ["O", 0.2452, 0.5768, 0.9944], ["O", 0.9036, 0.4787, 0.1703], ["O", 0.7231, 0.3816, 0.2449], ["O", 0.9227, 0.7659, 0.2543], ["Si", 0.0026, 0.4537, 0.7862], ["O", 0.2679, 0.2162, 0.3172], ["O", 0.2134, 0.028, 0.5869], ["Si", 0.7337, 0.1699, 0.5117], ["Si", 0.0999, 0.0895, 0.5218], ["O", 0.3035, 0.68, 0.825], ["O", 0.7157, 0.1405, 0.1514], ["O", 0.4054, 0.1364, 0.1543], ["O", 0.2714, 0.38, 0.1625], ["O", 0.7448, 0.8926, 0.2072], ["O", 0.1607, 0.7219, 0.3118], ["O", 0.2863, 0.9506, 0.2922], ["O", 0.0946, 0.3784, 0.7206], ["O", 0.92, 0.085, 0.2661], ["O", 0.4735, 0.4526, 0.1322], ["O", 0.3897, 0.7196, 0.2802], ["La", 0.238, 0.8278, 0.4606], ["Si", 0.4546, 0.8085, 0.985], ["O", 0.7844, 0.1212, 0.6309], ["O", 0.0501, 0.552, 0.8765], ["O", 0.8862, 0.2599, 0.1315], ["O", 0.8071, 0.277, 0.4856], ["La", 0.6461, 0.4058, 0.4158], ["O", 0.7598, 0.6827, 0.12], ["La", 0.8531, 0.5726, 0.9881], ["La", 0.5816, 0.0166, 0.129], ["Si", 0.7998, 0.6595, 0.4794], ["La", 0.4755, 0.1014, 0.5853], ["O", 0.2933, 0.2877, 0.9622], ["O", 0.9262, 0.7179, 0.4903], ["O", 0.3461, 0.5042, 0.3134], ["O", 0.108, 0.4063, 0.02], ["La", 0.303, 0.0843, 0.972], ["O", 0.0589, 0.623, 0.086], ["O", 0.3188, 0.8591, 0.6898], ["Si", 0.3918, 0.1881, 0.275], ["Si", 0.3913, 0.4154, 0.2162], ["O", 0.0008, 0.1103, 0.6075]]}, "run_times": ["r²SCAN and HSE06 on the channel's crystal in our DFT code (8 atoms): 44 s on 16 vCPUs (Intel Xeon).", "melt, quench and vibrations of the glass with PET-MAD, 6 runs (112 atoms): 1,949 to 2,708 s each on 4 vCPUs (AMD EPYC).", "r²SCAN relaxation of the glass in our DFT code, 6 runs (112 atoms): 209 to 543 s each on 16 vCPUs (AMD EPYC).", "levels of the glass in our DFT code, once with HSE06 and twice with dielectric-dependent PBE0, 6 runs (112 atoms): 307 to 638 s each on 16 vCPUs (AMD EPYC).", "melt and quench of the insulator on the channel with PET-MAD, 10 runs (230 atoms): 713 to 1,397 s each on 16 vCPUs (AMD EPYC).", "r²SCAN relaxation of the stack in our DFT code, 10 runs (230 atoms): 295 to 746 s each on 16 vCPUs (AMD EPYC, Intel Xeon)."]}